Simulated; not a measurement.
{"formula": "BaGeSi3O9", "space_group": "P-6c2", "property": "point defect", "of": {"defect": "Fe on Ge's site"}, "method": {"name": "r²SCAN supercell at one k-point, searched from several starting structures in PBEsol, corrected for its size, and set against HSE06's band edges", "program": "VASP 6.6.1, with our DFT code for the band edges and the permittivity, and pydefect 0.10.1 for the correction", "known_error": "Twenty-nine levels of Ti to Cu, nearly all in tetrahedral semiconductors, were 0.2 eV from measured ones on average, but both in gaps of over 3.5 eV were 0.8 too high; formation energies were 0.5 eV off for Schottky and Frenkel pairs, nearly all in halides, and a like calculation of neutral oxygen vacancies was 0.8 eV off."}, "notes": ["Charges from +2 to −4 were calculated, in a supercell of 84 atoms whose images lie 9.6 Å apart. There, at one mean-value k-point, away from Γ, VASP relaxed 34 defect structures with PBEsol, and then, with r²SCAN, the best at each charge that the defect held. A relaxation stops, often at its first step in the second functional, once it is predicted to gain under 4 meV more in the first or 8 meV in the second, and that gain is counted. One that runs out of steps may have up to 50 meV left. The size correction (after Kumagai and Oba) uses a static permittivity of 7.6 to 8.5 by axis.", "Only the nearest neighbours are listed, so longer bonds may be left out.", "The remaining notes are on the crystal's structure and ground state.", "The gap in r²SCAN is typically 20 to 30% too narrow, by our tests."], "caution": "Some of these results are doubtful; see the notes after them.", "structure": {"cell": {"a": 6.599, "c": 9.572}, "sites": [["Ba", "2a", 0, 0, 0], ["Ge", "2c", "1/3", "2/3", 0], ["Si", "6k", 0.4529, 0.039, 0.25], ["O", "6k", 0.4075, 0.2635, 0.25], ["O", "12l", 0.1013, 0.4281, 0.1097]], "relaxed_in": "r²SCAN", "starting_structure": "a calculated one from the Materials Cloud three-dimensional crystals database, as copied in the data set Massive Atomic Diversity"}, "values": {"stable_charges": null, "transition_levels": null, "formation_energy_with_fermi_level_at_valence_band_top_eV": null, "formation_energy_with_fermi_level_in_mid_gap_eV": null}, "ground_state": {"method": "r²SCAN", "program": "our DFT code", "energy_above_hull_meV_per_atom": 0, "magnetic_order": "none"}, "notes_on_the_results": {"notes": ["The band edges are HSE06's, by our DFT code, 6.0 eV apart. Aligned by the mean electrostatic potential, HSE06's valence-band top lies 0.86 eV below r²SCAN's, and its conduction-band bottom 0.33 eV above r²SCAN's, whose gap is 4.80 eV with the supercell's settings. Unless it is said below, a deep level stays put while those edges move, so its depth changes by that edge's shift.", "The defect's levels aren't settled, since at a charge of +2 and −4 a run didn't finish or didn't settle.", "The study goes on without counting those runs of the defect, so none of the numbers below is settled. That leaves no calculated state at a charge of +2 and −4, though one there may be stable. It may lie far lower, so any formation energy below may be far too high, and any charge beyond those that were calculated is a guess. As the Fermi level rises through the gap, the defect's charge goes from +1 to 0, then −1, then −2. (+1/0) lies 1.52 eV above the valence-band top and 4.48 eV below the conduction-band bottom. (0/−1) lies 2.19 eV above the valence-band top and 3.81 eV below the conduction-band bottom. (−1/−2) lies 5.72 eV above the valence-band top and 0.27 eV below the conduction-band bottom.", "At a charge of −2, with four unpaired electrons and 94% of the atoms' spin on one Fe, it has 6 O at 2.07 Å, where Ge had 6 O at 1.87 Å. At a charge of −1, with five unpaired electrons and 87% of the atoms' spin on one Fe, it has 6 O at 1.98 Å, where Ge had 6 O at 1.87 Å. At a charge of 0, with two unpaired electrons and 93% of the atoms' spin on one Fe, it has 6 O at 1.87 Å, where Ge had 6 O at 1.87 Å. At a charge of +1, with three unpaired electrons and 86% of the atoms' spin on one Fe, it has 6 O at 1.84 Å, where Ge had 6 O at 1.87 Å.", "Formation energy, not settled: 0.56 eV with the Fermi level in mid-gap (−0.15 eV at the valence-band top and −2.72 eV at the conduction-band bottom), under the conditions of growth that favour the defect most, with chemical potentials, counted from the elements at 0 K, of −2.57 eV for Fe and −3.55 eV for Ge, in equilibrium with O₂ gas at 1000 K and 1 bar, solid SiO₂ from the Materials Project, solid BaSi₂O₅ from the Materials Project and solid Fe₂O₃ from the Materials Project. Where the energy is below zero, the defect would form until it had moved the Fermi level.", "At a charge of +1 the defect can capture an electron from the conduction-band bottom, which frees 4.48 eV. Its luminescence isn't settled, since its levels aren't, so these numbers are only for information. The atoms then move, by 1.8 amu^½ Å in mass-weighted distance, and give 0.77 eV to phonons, so the emission peaks at 3.71 eV. Of that relaxation, 0.43 eV is the correction for the cell's size, mostly for the ions' polarisation beyond it. The motion and its forces are only those within the cell. By the forces that set off that motion, the phonons' mean energy is 103 meV, and so the Huang–Rhys factor is 7.5. That makes the band 0.66 eV wide at half its height in the cold, and 0.67 eV at 300 K. The two states' parabolas cross 4.5 eV up, which is the classical barrier to capture without light. Any error in HSE06's gap passes into these energies.", "At a charge of −4 at least one starting structure didn't settle, or rearranged the whole cell, and is left out. Where Fe has a partly filled d or f shell, its levels are less sure, since r²SCAN misplaces such a shell. The spin isn't settled, since with four unpaired electrons the charge of 0 lies only about 0.04 eV higher than with two. That near the conduction-band bottom, and at so high a charge, (−1/−2) may not lie in the gap at all, given the error of the correction for the cell's size."]}, "run_times": {"this_property": ["Our DFT code, r²SCAN single point (28 atoms, 48 k-points): 13 s on 4 vCPUs (AMD EPYC).", "Our DFT code, HSE06 single point with band energies (28 atoms, 18 k-points, bands at 1 k-point): 77 s on 16 vCPUs (AMD EPYC).", "Our DFT code, r²SCAN single point with band energies (28 atoms, 75 k-points, bands at 4 k-points): 19 s on 4 vCPUs (AMD EPYC).", "Our DFT code, r²SCAN DFPT Γ-point phonons, permittivity and Born charges with their ground state (28 atoms, 48 k-points, further k-points of its own for the field's response): 85 s on 16 vCPUs (AMD EPYC).", "pydefect, finite-size charge corrections, 34 runs: 2 to 4 s each on 4 vCPUs, summing to 81 s.", "Its runs, timed or not, include those on the perfect crystal, and any on an element, but not those behind its hull of competing phases."]}}